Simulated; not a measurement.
{"formula": "MnS2", "space_group": "Pa-3", "property": "the elastic constants, and the bulk, shear and Young's moduli", "method": {"name": "small strains, starting from the crystal as relaxed in OFR2", "program": "VASP 6.6.1", "run_in": "OFR2", "as_run": ["VASP strained the relaxed crystal, in OFR2."], "in_general": "The cell is strained slightly along each independent direction, its atoms are relaxed, and the elastic constants are read from the stresses, in the ground state's own method and magnetic order. The moduli are Hill's means for a dense polycrystal at 0 K. They say how a perfect crystal gives at first, and nothing of when it yields or breaks. Our DFT code, VASP or ABINIT gives the forces and stresses, and our own scripts fit the constants to them. Outside our DFT code they also relax the atoms, and they correct VASP's stress for its cutoff."}, "notes": ["VASP strained the relaxed crystal, in OFR2."], "values": {"bulk_modulus_in_GPa": null, "shear_modulus_in_GPa": null, "Young's_modulus_in_GPa": null}, "structure": {"cell": {"a": 5.945}, "sites": [["Mn", "4a", 0, 0, 0], ["S", "8c", 0.3975, 0.3975, 0.3975]], "relaxed_in": "OFR2", "starting_structure": "a measured one from the Crystallography Open Database"}, "notes_on_the_results": {"notes": ["Stiffness: no result. A strained cell's calculation didn't finish."]}, "run_times": {"this_calculation": ["The learned potential PET-OMat, finite-difference Hessian to precondition DFT's relaxation, 3 runs (24 atoms): 10 to 12 s each on 4 vCPUs (Intel Xeon), summing to 32 s.", "VASP, OFR2 relaxation in a fixed cell for the elastic constants, unfinished (24 atoms, 500 k-points, spin-polarised): 5.0 h on 32 vCPUs (AMD EPYC).", "Together these used 160 vCPU-hours."]}}